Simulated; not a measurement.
{"formula": "Bi3MnO7", "space_group": "Pm", "property": "band gap and magnetic moments under pressure", "method": {"name": "r²SCAN+U (U = 1.7 eV on Mn), from cells of slightly less and more volume with the shape and atoms relaxed, at 0 K", "program": "dft", "known_error": "In our tests of r²SCAN on nine mostly stiff crystals without moments, the gap's dE/d ln V was on average 1.0 eV from the measured one and its dE/dP 7 meV per GPa, though a soft crystal's error per GPa can be many times that, and those tests say nothing of a magnet's slopes."}, "notes": ["The slopes leave out spin–orbit coupling, which can change them.", "The remaining notes are on the crystal's structure and ground state.", "In our tests on oxides, the gap in r²SCAN with a U missed measured ones by 0.5 eV on average, and was about as often too wide as too narrow.", "r²SCAN+U can choose the wrong magnetic order, or give one to a crystal that really has none."], "caution": "Some of these results are doubtful; see the notes after them.", "values": {"gap_slope_with_pressure_meV_per_GPa": 0.3, "gap_slope_with_log_volume_eV": -0.03, "least_direct_gap_slope_with_log_volume_eV": 0.41, "log_moment_slope_with_log_volume": 0.34, "hydrostatic_bulk_modulus_GPa": 90.5}, "structure": {"cell": {"a": 6.487, "b": 7.452, "c": 6.576, "beta": 106.5}, "sites": [["Bi", "1a", 0, 0, 0], ["Bi", "1a", 0.4125, 0, 0.5178], ["Bi", "1b", 0.4147, 0.5, 0.5872], ["Bi", "1b", 0.923, 0.5, 0.014], ["Bi", "2c", 0.8635, 0.2435, 0.4503], ["Mn", "2c", 0.4406, 0.2568, 0.0296], ["O", "1a", 0.0234, 0, 0.3417], ["O", "1a", 0.3844, 0, 0.0758], ["O", "1a", 0.768, 0, 0.6178], ["O", "1b", 0.0367, 0.5, 0.3376], ["O", "1b", 0.4772, 0.5, 0.9599], ["O", "1b", 0.7731, 0.5, 0.694], ["O", "2c", 0.1381, 0.2891, 0.9887], ["O", "2c", 0.3916, 0.2173, 0.7351], ["O", "2c", 0.5145, 0.2882, 0.3333], ["O", "2c", 0.7539, 0.2448, 0.0814]], "relaxed_in": "r²SCAN+U (U = 1.7 eV on Mn)", "starting_structure": "a calculated one from the Alexandria database"}, "ground_state": {"method": "r²SCAN+U", "program": "dft", "energy_above_hull_meV_per_atom": 54, "band_gap_eV": 0.61, "band_gap_with_spin_orbit_eV": 0.61, "magnetic_order": "antiferromagnetic"}, "notes_on_the_results": {"notes": ["With 2% less and more volume (steps of 0.02 in ln V), and the shape and atoms relaxed, in the same magnetic order, the pressure changes by +1.94 and −1.68 GPa, which is a bulk modulus of 90.5 GPa. Each 1% of volume changes a by 0.43%, b by 0.25% and c by 0.28%, and the angles too.", "The r²SCAN+U gap changes by 0 meV when squeezed and by −1 meV when stretched, so dE/d ln V is −0.03 eV and dE/dP is 0.3 meV per GPa.", "The least direct gap changes by −4 meV when squeezed and by +12 meV when stretched, so its dE/d ln V is 0.41 eV and its dE/dP is −4.5 meV per GPa. The two sides differ, so that slope is rough.", "The integral of the spin density's size, which is 0.32 μB per atom, changes by −0.68% when squeezed and by +0.67% when stretched, so d ln m/d ln V is 0.34.", "A slope of under 1 eV in the volume is within the method's error, so even its sign is unsure.", "The remaining notes are on the crystal's structure and ground state.", "The crystal's relaxation began in space group C222_1 with 22 atoms in the primitive cell, and didn't keep that symmetry.", "Against the structure on which the magnetic orders were first compared, the lowest one's relaxation strains the crystal by up to 1.9% and shifts atoms by up to 0.87 Å.", "The ground state's band edges weren't searched for again with spin–orbit coupling, so its gap with that may be too wide."]}, "run_times": {"this_property": ["r²SCAN+U relaxation in a fixed cell, 9 runs (44 atoms, 75 k-points, spin-polarised): from 1.7 min (1 step) to 8.7 min (10 steps) on 16 vCPUs (AMD EPYC), summing to 54 min.", "r²SCAN+U single point with band energies, 3 runs (44 atoms, 75 k-points, bands at 41 k-points, spin-polarised): 82 s to 2.1 min each on 16 vCPUs (AMD EPYC), summing to 5.3 min.", "Together these used 16 vCPU-hours."]}}